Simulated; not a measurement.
{"formula": "Pb2OsO5(OH)", "space_group": "Cm", "property": "effective masses", "method": {"name": "r²SCAN without spin–orbit coupling or phonons, as the bare bands' conductivity masses, averaged over each edge's carriers at 300 K", "program": "The DFT code and BoltzTraP2 26.3.1", "known_error": "We have no test on magnets, whose masses depend strongly on the functional."}, "notes": ["A carrier's mass is the harmonic mean over directions.", "The distance to the next band is the least at one k-point, among the states within 0.1 eV of the edge.", "Spin–orbit coupling on its heavy atoms can change the masses markedly.", "The moments are held in their order, which a real crystal may have lost at 300 K. Another order, even of nearly the same energy, can halve or double a heavy mass.", "The remaining notes are on the crystal's structure and ground state.", "With spin–orbit coupling a gap in r²SCAN is usually too narrow, so it needn't be nearer the real one than the gap without.", "r²SCAN can choose the wrong magnetic order, or give one to a crystal that really has none."], "caution": "Some of these results are doubtful; see the notes after them.", "structure": {"cell": {"a": 7.567, "b": 9.191, "c": 5.213, "beta": 130.7}, "sites": [["Pb", "4b", 0, 0.2042, 0], ["Os", "2a", 0.4647, 0, 0.3871], ["O", "2a", 0.1391, 0, 0.8646], ["O", "2a", 0.2169, 0, 0.3913], ["O", "2a", 0.5686, 0, 0.1719], ["O", "2a", 0.7337, 0, 0.8253], ["O", "4b", 0.4473, 0.2067, 0.3936], ["H", "2a", 0.1585, 0, 0.6968]], "relaxed_in": "r²SCAN", "starting_structure": "a calculated one from the Alexandria database"}, "values": {"electron_mass_mₑ": 2.3, "electron_masses_by_direction_mₑ": {"at 19° from the normal to the bc plane": 1.2, "along b": 3.4, "at 19° from c": 6.2}, "electron_density_of_states_mass_mₑ": 3.4, "effective_density_of_conduction_states_at_300_K_per_cm3": 1.6e+20, "distance_to_the_next_conduction_band_of_its_spin_eV": 0.19, "hole_mass_mₑ": 2.1, "hole_masses_by_direction_mₑ": {"at 9° from the normal to the bc plane": 1.1, "along b": 2.2, "at 9° from c": 17}, "hole_density_of_states_mass_mₑ": 6.7, "effective_density_of_valence_states_at_300_K_per_cm3": 4.3e+20, "distance_to_the_next_valence_band_of_its_spin_eV": 1.08}, "ground_state": {"method": "r²SCAN", "program": "dft", "energy_above_hull_meV_per_atom": 0, "magnetic_order": "antiferromagnetic"}, "notes_on_the_results": {"notes": ["The gap of these bands, 0.35 eV, is well under HSE06's, 1.28, but HSE06 can overstate the gaps of such compounds, so either may be the nearer.", "The real crystal may be a metal, without these band edges.", "The magnetic cell is twice as large as the crystal's primitive cell. That folds the bands, so the next band can be the same one, brought from another wavevector.", "The remaining notes are on the crystal's structure and ground state.", "In r²SCAN, a gap as narrow as this crystal's is often half the real one, or less."]}, "run_times": {"this_property": ["r²SCAN single point with band energies, 6 runs (20 atoms, 192 k-points, spin-polarised): from 33 s (bands at 1 k-point) to 3.2 min (bands at 320 k-points) on 16 vCPUs, summing to 9.5 min.", "BoltzTraP2, band interpolation and Boltzmann transport (20 atoms, 8 bands, 571 irreducible k-points): 5 s on 4 vCPUs (AMD EPYC).", "Together these used 2.5 vCPU-hours."]}}